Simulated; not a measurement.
{"formula": "CaZn", "space_group": "Cmcm", "property": "phonon spectrum", "method": {"name": "harmonic phonons by finite displacements in r²SCAN", "program": "The DFT code for the forces and phonopy 4.13 for the interpolation, with our own scripts for the force constants and sums", "known_error": "In our tests on crystals that r²SCAN makes metals without moments, the entropy at 298 K was typically 2% from the measured one and at worst 13% too low (13 crystals), the highest optical frequency at Γ, without any longitudinal shift, typically 4% and at worst 14% (14), and the zone's boundary wasn't tested."}, "notes": ["The force constants are from frozen waves at 12 distinct wavevectors, on a superlattice that is at least 12 Å across.", "The electrons are smeared by 0.15 eV, which weakens any anomaly that comes from the Fermi surface.", "The sums over the modes are given whether or not the crystal survives to each temperature, and leave out anharmonicity, thermal expansion and the electrons' part.", "The k-points can move a metal's low modes far: in our tests a denser mesh raised one by half in one metal, and made a large imaginary one real in another.", "An instability that the Fermi surface causes between the calculated wavevectors could be missed, as could a weak one to a uniform strain.", "The Debye temperature is that of a Debye spectrum with the same mean frequency, and can lie far from the usual one, which rests on the sound waves.", "The dispersion's lines are in the reciprocal axes of the conventional cell, and run from Γ up to the wave that doubles the primitive cell. A point with * is interpolated, which is least sure for the lowest branches, and can make a real mode imaginary.", "Wavevectors q are in the reciprocal axes of the conventional cell. After ≡ comes the shortest equivalent one."], "structure": {"cell": {"a": 4.216, "b": 11.246, "c": 4.411}, "sites": [["Ca", "4c", 0, 0.1453, 0.25], ["Zn", "4c", 0, 0.4391, 0.25]], "relaxed_in": "r²SCAN", "starting_structure": "a calculated one from the Materials Project"}, "values": {"has_imaginary_modes": false, "highest_frequency_cm-1": 184, "optical_frequencies_at_gamma_cm-1": [108, 118, 130, 133, 139, 155, 158, 175, 184], "frequencies_at_zone_boundary_cm-1": {"q = (1, 0, 0) ≡ (0, 1, 0)": [57, 61, 86, 100, 103, 115, 126, 136, 157, 161, 170, 173], "q = (1/2, 1/2, 1/2)": [62, 62, 94, 94, 110, 110, 135, 135, 162, 162, 178, 178], "q = (1/2, 1/2, 0)": [70, 78, 83, 91, 101, 131, 134, 146, 146, 158, 159, 177], "q = (1, 0, 1/2) ≡ (0, 1, 1/2)": [84, 84, 95, 95, 109, 109, 140, 140, 145, 145, 169, 169], "q = (0, 0, 1/2)": [85, 85, 90, 90, 117, 117, 140, 140, 150, 150, 170, 170]}, "dispersion_cm-1": {"(ζ, 0, 0)": {"ζ = 0": [0, 0, 0, 108, 118, 130, 133, 139, 155, 158, 175, 184], "ζ = 1/4*": [44, 51, 60, 104, 108, 123, 133, 134, 146, 163, 176, 178], "ζ = 1/2": [69, 71, 83, 96, 111, 124, 132, 144, 144, 158, 165, 175], "ζ = 3/4*": [53, 70, 74, 105, 116, 117, 138, 149, 150, 157, 166, 169], "ζ = 1": [57, 61, 86, 100, 103, 115, 126, 136, 157, 161, 170, 173]}, "(0, ζ, 0)": {"ζ = 0": [0, 0, 0, 108, 118, 130, 133, 139, 155, 158, 175, 184], "ζ = 1/4*": [18, 18, 28, 108, 116, 123, 139, 139, 147, 163, 174, 183], "ζ = 1/2": [36, 36, 54, 107, 114, 115, 137, 139, 147, 168, 170, 180], "ζ = 3/4*": [51, 52, 77, 104, 105, 114, 129, 138, 153, 164, 169, 176], "ζ = 1": [57, 61, 86, 100, 103, 115, 126, 136, 157, 161, 170, 173]}, "(0, 0, ζ)": {"ζ = 0": [0, 0, 0, 108, 118, 130, 133, 139, 155, 158, 175, 184], "ζ = 1/8*": [23, 27, 41, 108, 117, 124, 132, 145, 154, 156, 175, 181], "ζ = 1/4*": [46, 51, 77, 106, 112, 119, 130, 153, 153, 155, 173, 175], "ζ = 3/8*": [67, 73, 96, 101, 115, 116, 126, 151, 151, 158, 165, 173], "ζ = 1/2": [85, 85, 90, 90, 117, 117, 140, 140, 150, 150, 170, 170]}}, "density_of_states": {"bin_width_cm-1": 10, "percent_of_modes": [0, 0, 0, 1, 2, 3, 5, 6, 6, 7, 8, 8, 7, 10, 6, 8, 10, 11, 1]}, "mean_frequency_cm-1": 122, "mean_frequency_by_element_cm-1": {"Ca": 138, "Zn": 106}, "debye_temperature_of_the_mean_frequency_K": 234, "widest_gap_cm-1": 0, "zero_point_energy_meV_per_atom": 22.7, "vibrational_free_energy_meV_per_atom": {"50 K": 22, "100 K": 16, "200 K": -8, "298 K": -44, "600 K": -200, "1000 K": -466}, "vibrational_entropy_J_per_K_mol_atoms": {"50 K": 5.2, "100 K": 15.6, "200 K": 30.6, "298 K": 40.1, "600 K": 57.3, "1000 K": 69.9}, "isochoric_heat_capacity_J_per_K_mol_atoms": {"50 K": 10.4, "100 K": 19.2, "200 K": 23.3, "298 K": 24.2, "600 K": 24.7, "1000 K": 24.9}, "isochoric_specific_heat_at_298_K_J_per_g_K": 0.458, "mean_on_site_force_constant_N_per_m": {"Ca": 48, "Zn": 48}, "rms_displacement_along_one_axis_at_298_K_Å": {"Ca": 0.124, "Zn": 0.128}, "rms_displacement_along_one_axis_at_0_K_Å": {"Ca": 0.058, "Zn": 0.053}, "rms_displacement_by_axis_at_298_K_Å": {"Ca": {"a": 0.125, "b": 0.123, "c": 0.124}, "Zn": {"a": 0.141, "b": 0.13, "c": 0.112}}}, "measured": ["Measured: standard entropy 66.6 J/(mol K) (δ, 298 K)."], "ground_state": {"method": "r²SCAN", "program": "dft", "energy_above_hull_meV_per_atom": 0, "magnetic_order": "none"}, "notes_on_the_results": {"notes": ["The zone's boundary is listed only where a wave doubles the cell. The softest mode there has 77% of its kinetic energy on Zn and 23% on Ca, and moves the atoms mostly along a. Zn moves furthest.", "The spectrum has no gap wider than 6 cm⁻¹."]}, "run_times": {"this_property": ["r²SCAN single point (4 atoms, 1,536 k-points): 24 s on 4 vCPUs (AMD EPYC).", "r²SCAN single point, 42 runs: from 15 s (4 atoms, 1,536 k-points) to 1.7 min (16 atoms, 384 k-points) on 16 vCPUs (AMD EPYC), summing to 39 min.", "phonopy, phonon spectrum and thermal properties from given force constants (4 atoms): 2 s on 4 vCPUs (AMD EPYC).", "phonopy, phonon density of states from given force constants (4 atoms): 2 s on 4 vCPUs (AMD EPYC).", "phonopy, phonon dispersion from given force constants (4 atoms): 2 s on 4 vCPUs (AMD EPYC).", "Together these used 11 vCPU-hours."]}}